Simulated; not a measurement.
{"formula": "CuV2S4", "space_group": "I4_122", "property": "sound speeds, the Debye temperature, and rough estimates of the thermal conductivity", "method": {"name": "Christoffel's equation for sound, starting from the crystal as relaxed in AM05", "program": "VASP 6.6.1", "in_general": "The elastic constants, from strained cells in the ground state's own method, give the speeds and the Debye temperature. Cahill's model gives the conductivity of a glass, and Slack's formula a rough one for the crystal, with no scattering calculated and the anharmonicity guessed from Poisson's ratio. In our test on 51 measured crystals, with r²SCAN's elastic constants, Slack's was typically off by a factor of 2.6, either way. The ground state's own program gives the stresses. Our own scripts fit the elastic constants to them, and apply the published formulas.", "caveats": ["The ground state's runs didn't search the filling of the open d or f shell, so a state of lower energy, perhaps with a gap, may have been missed."]}, "values": {"longitudinal_sound_speed_of_a_polycrystal_in_km/s": null, "shear_sound_speed_of_a_polycrystal_in_km/s": null, "Debye_mean_of_the_sound_speeds_in_km/s": null, "highest_sound_speed_in_any_direction_in_km/s": null, "lowest_sound_speed_in_any_direction_in_km/s": null, "acoustic_impedance_of_a_polycrystal_in_MRayl": null, "Debye_temperature_from_the_elastic_constants_in_K": null, "least_lattice_thermal_conductivity_at_300_K_by_Cahill's_model_in_W/(m_K)": null, "lattice_thermal_conductivity_at_300_K_by_Slack's_formula_in_W/(m_K)": null}, "structure": {"cell": {"a": 6.84, "c": 9.641}, "sites": [["Cu", "4a", 0, 0, 0], ["V", "8f", 0.515, 0.25, 0.125], ["S", "16g", 0.0057, 0.2393, 0.3809]], "relaxed_in": "AM05", "starting_structure": "a calculated one from the Materials Project"}, "notes_on_the_results": {"notes": ["Sound, from the elastic constants by VASP's AM05: not settled, since a strained cell's calculation failed."]}, "run_times": {"this_calculation": ["The learned potential PET-OMat, finite-difference Hessian to precondition DFT's relaxation (28 atoms): 23 s on 4 vCPUs (AMD EPYC).", "VASP, AM05 relaxation in a fixed cell for the elastic constants, unfinished (28 atoms, 486 k-points, spin-polarised): 13 h on 32 vCPUs (Intel Xeon).", "Together these used 400 vCPU-hours."]}}